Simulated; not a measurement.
{"formula": "CeNiRhSi2", "space_group": "P4/nmm", "property": "relaxed structure and formation energy", "method": {"name": "r²SCAN", "program": "dft", "known_error": "On alloys and other crystals with few anions or none in our tests, it missed measured formation enthalpies by 0.05 eV per atom and volumes by 1.5% on average. Its competing phases and elements may have used any of our builds. Put on one zero, their energies agreed within 0.13 meV per atom in nine of ten, but about one magnetic run in fifty ended in another state."}, "notes": ["A learned potential took the relaxation's first steps, and DFT finished it. No distortion of lower symmetry was looked for, except any that an order of spins or orbitals brings, so the crystal may be unstable against one.", "The hull is built from a list of measured and predicted phases of these elements, in the same method. Most of those were relaxed by a learned potential and then loosely by DFT, which in a few left the potential's cell as it was.", "In our tests the cohesive energies of 22 transition metals missed by 0.4 eV per atom on average, and a compound carries its elements' errors in proportion.", "The states at the Fermi level are averaged over about 0.1 eV.", "A label such as Si1 counts that element's sites, in the structure's order.", "The formation energy is relative to fcc Ce, ferromagnetic fcc Ni, fcc Rh and diamond Si.", "Our list of phases has no other structure of this formula, so none was compared.", "r²SCAN leaves the 4f electron of trivalent Ce at the Fermi level, which can make an insulator a metal. A partly filled 4f shell has several states in r²SCAN, and a calculation can end in one that is up to 0.1 eV per atom above the lowest.", "r²SCAN can give a metal moments that are too large, or that the real one lacks, and can choose the wrong order.", "The moment on Ce is the spin alone, without the orbital moment, which opposes the spin and is usually larger."], "structure": {"origin_choice": 2, "cell": {"a": 4.07, "c": 9.644}, "sites": [["Ce", "2c", 0.25, 0.25, 0.2607], ["Ni", "2c", 0.25, 0.25, 0.6196], ["Rh", "2a", 0.75, 0.25, 0], ["Si", "2b", 0.75, 0.25, 0.5], ["Si", "2c", 0.25, 0.25, 0.865]], "relaxed_in": "r²SCAN", "before_relaxation": {"source": "a guess, made by putting other elements into another crystal's structure, and relaxing or resizing it with learned potentials", "space_group": "P4/nmm", "origin_choice": 2, "cell": {"a": 4.075, "c": 9.644}, "sites": [["Ce", "2c", 0.25, 0.25, 0.2601], ["Ni", "2c", 0.25, 0.25, 0.6204], ["Rh", "2a", 0.75, 0.25, 0], ["Si", "2b", 0.75, 0.25, 0.5], ["Si", "2c", 0.25, 0.25, 0.865]]}}, "values": {"formation_energy_eV_per_atom": -1.0, "energy_above_hull_meV_per_atom": 0, "cohesive_energy_eV_per_atom": 5.68, "band_gap_eV": 0.0, "states_at_fermi_level_per_eV_per_atom": 0.52, "unenhanced_sommerfeld_coefficient_mJ_per_K2_per_mol_of_atoms": 1.23, "density_g_per_cm3": 7.44, "volume_Å3_per_atom": 15.98, "magnetic_order": "antiferromagnetic", "kind_of_order_is_decided_in_this_method": true, "net_moment_μB_per_formula_unit": 0.0, "dimensions_of_bonding": 3, "is_polar": false, "nearest_neighbours_Å": {"Ni–Si": 2.34, "Rh–Si": 2.42, "Ce–Si": 3.08}, "neighbours": {"Ce": "8 Si (4 at 3.08 and 4 at 3.12 Å), 4 Ni at 3.10 Å and 4 Rh at 3.23 Å", "Ni": "5 Si (4 at 2.34 and 1 at 2.37 Å) and 4 Ce at 3.10 Å", "Rh": "4 Si at 2.42 Å, 4 Rh at 2.88 Å and 4 Ce at 3.23 Å", "Si1": "4 Ni at 2.34 Å, 4 Si at 2.88 Å and 4 Ce at 3.08 Å", "Si2": "1 Ni at 2.37 Å, 4 Rh at 2.42 Å and 4 Ce at 3.12 Å"}, "shortest_distances_of_other_pairs_Å": {"Ni–Ni": 3.69}, "lowest_mixture_of_other_formulas": [{"formula": "CeNi2Si2", "space_group": "P4/nmm", "share_of_atoms": 0.5, "formation_energy_eV_per_atom": -0.823, "structure_is_by_analogy": true}, {"formula": "CeRh2Si2", "space_group": "I4/mmm", "share_of_atoms": 0.5, "formation_energy_eV_per_atom": -1.126, "structure_is_from": "the Materials Project"}], "energy_above_that_mixture_meV_per_atom": -26}, "notes_on_the_results": {"notes": ["The CeNi₂Si₂ in the mixture lies 16 meV per atom below a measured form, which is in space group I4/mmm (COD 1526699).", "The relaxed crystal is itself among the listed phases, one built by analogy with a form of CeNiRhGe₂."]}, "run_times": {"relaxation_and_ground_state": ["The learned potential PET-OMat, first guess at the structure, which DFT may not use (10 atoms): 11 s on 4 vCPUs (AMD EPYC).", "r²SCAN single point, 7 runs: from 13 s (10 atoms, 64 k-points, spin-polarised) to 38 s (20 atoms, 98 k-points, spin-polarised, light settings) on 4 vCPUs (Intel Xeon), summing to 2.7 min.", "r²SCAN single point, 9 runs (spin-polarised): from 6 s (10 atoms, 576 k-points) to 52 s (40 atoms, 150 k-points) on 16 vCPUs, summing to 4.5 min.", "r²SCAN relaxation, 2 runs (spin-polarised): 21 s (10 atoms, 256 k-points, 6 steps) and 95 s (40 atoms, 64 k-points, 4 steps) on 16 vCPUs (Intel Xeon).", "r²SCAN single point with band energies (40 atoms, 150 k-points, bands at 85 k-points, spin-polarised): 4.0 min on 16 vCPUs (Intel Xeon).", "Together these used 3.0 vCPU-hours."]}}